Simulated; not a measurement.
{"formula": "Zr5FePt2", "space_group": "Pbam", "property": "relaxed structure and formation energy", "method": {"name": "r²SCAN", "program": "dft", "known_error": "On alloys and other crystals with few anions or none in our tests, it missed measured formation enthalpies by 0.05 eV per atom and volumes by 1.5% on average. Its competing phases and elements may have used any of our builds. Put on one zero, their energies agreed within 0.13 meV per atom in nine of ten, but about one magnetic run in fifty ended in another state."}, "notes": ["A learned potential took the relaxation's first steps, and DFT finished it. No distortion of lower symmetry was looked for, except any that an order of spins or orbitals brings, so the crystal may be unstable against one.", "The values with spin–orbit coupling rest on a further run, with no atom moved. All the others leave it out.", "The hull is built from a list of measured and predicted phases of these elements, in the same method. Most of those were relaxed by a learned potential and then loosely by DFT, which in a few left the potential's cell as it was.", "In our tests the cohesive energies of 22 transition metals missed by 0.4 eV per atom on average, and a compound carries its elements' errors in proportion.", "The states at the Fermi level are averaged over about 0.1 eV.", "A label such as Zr1 counts that element's sites, in the structure's order.", "The formation energy is relative to ω-Zr (lower in r²SCAN than its usual form), ferromagnetic bcc Fe and fcc Pt.", "Our list of phases has no other structure of this formula, so none was compared.", "r²SCAN puts the magnetic metals Cr, Fe and Co too low in energy beside many of their compounds, so one that has been made can seem unstable, most of all where that element is among its competing phases. In our tests, the formation energies of CoSb, Co₂P, Zr₂Co, HfCo₂, FeGe, FeSi and Cr₃Si lay about 0.1 to 0.2 eV per atom above measured ones, but those of Pt's alloys with Cr or Fe (CrPt₃, FePt, FePt₃ and Fe₃Pt) lay about as far below."], "values": {"formation_energy_eV_per_atom": -0.579, "energy_above_hull_meV_per_atom": 80, "cohesive_energy_eV_per_atom": 6.14, "band_gap_eV": 0.0, "states_at_fermi_level_per_eV_per_atom": 0.96, "unenhanced_sommerfeld_coefficient_mJ_per_K2_per_mol_of_atoms": 2.26, "density_g_per_cm3": 9.47, "volume_Å3_per_atom": 19.77, "magnetic_order": "none", "formation_energy_with_spin_orbit_eV_per_atom": -0.585, "band_gap_with_spin_orbit_eV": 0.0, "states_at_fermi_level_with_spin_orbit_per_eV_per_atom": 0.9, "dimensions_of_bonding": 3, "is_polar": false, "nearest_neighbours_Å": {"Zr–Fe": 2.3, "Zr–Pt": 2.74}, "neighbours": {"Zr1": "4 Pt at 2.74 Å and 8 Zr (2 at 3.25, 4 at 3.26 and 2 at 3.31 Å)", "Zr2": "1 Fe at 2.30 Å, 4 Pt (2 at 2.96 and 2 at 3.03 Å) and 10 Zr at 3.25 to 3.79 Å", "Zr3": "2 Fe at 2.63 Å, 3 Pt (1 at 2.74, 1 at 2.92 and 1 at 3.13 Å) and 9 Zr at 3.13 to 3.60 Å", "Fe": "6 Zr (2 at 2.30 and 4 at 2.63 Å, the nearest two 180° apart) [octahedron, uneven bonds, angles 73 to 107°]", "Pt": "9 Zr at 2.74 to 3.13 Å"}, "shortest_distances_of_other_pairs_Å": {"Pt–Pt": 3.47}, "lowest_mixture_of_other_formulas": [{"formula": "Zr2Pt", "space_group": "I4/mcm", "share_of_atoms": 0.562, "formation_energy_eV_per_atom": -0.825, "structure_is_by_analogy": true}, {"formula": "Zr3Pt", "space_group": "I-42m", "share_of_atoms": 0.25, "formation_energy_eV_per_atom": -0.63, "structure_is_from": "our own calculations"}, {"formula": "ZrFe2", "space_group": "Fd-3m", "share_of_atoms": 0.188, "formation_energy_eV_per_atom": -0.199, "structure_is_from": "the Materials Project"}], "energy_above_that_mixture_meV_per_atom": 80}, "structure": {"cell": {"a": 7.293, "b": 10.25, "c": 4.231}, "sites": [["Zr", "2a", 0, 0, 0], ["Zr", "4g", 0.1441, 0.2999, 0], ["Zr", "4h", 0.1806, 0.5824, 0.5], ["Fe", "2c", 0, 0.5, 0], ["Pt", "4h", 0.064, 0.8368, 0.5]], "relaxed_in": "r²SCAN", "before_relaxation": {"source": "a calculated one from the Alexandria database", "space_group": "Pbam", "cell": {"a": 7.27, "b": 10.521, "c": 4.176}, "sites": [["Zr", "2a", 0, 0, 0], ["Zr", "4g", 0.1455, 0.2944, 0], ["Zr", "4h", 0.1804, 0.5789, 0.5], ["Fe", "2c", 0, 0.5, 0], ["Pt", "4h", 0.0691, 0.8337, 0.5]]}}, "notes_on_the_results": {"notes": ["No lower state came from starting with parallel or opposed spins."]}, "run_times": {"relaxation_and_ground_state": ["The learned potential PET-OMat, first guess at the structure, which DFT may not use (16 atoms): 7 s on 4 vCPUs (AMD EPYC).", "r²SCAN single point, 2 runs (16 atoms): 18 s (120 k-points, light settings) and 25 s (36 k-points, spin-polarised) on 4 vCPUs (Intel Xeon).", "r²SCAN single point, 21 runs (16 atoms): from 9 s to 53 s (both of those: 120 k-points, spin-polarised, light settings) on 16 vCPUs, summing to 5.8 min.", "r²SCAN relaxation, 3 runs (16 atoms, 8 steps): from 15 s (126 k-points) to 47 s (120 k-points, spin-polarised) on 16 vCPUs (AMD EPYC), summing to 1.8 min.", "r²SCAN single point with band energies (16 atoms, 144 k-points, bands at 150 k-points): 17 s on 16 vCPUs (AMD EPYC).", "r²SCAN single point with density of states (16 atoms, 72 k-points, 576-point k-mesh for the density of states): 16 s on 16 vCPUs (AMD EPYC).", "r²SCAN+SOC single point with density of states (16 atoms, 72 k-points, 576-point k-mesh for the density of states): 46 s on 16 vCPUs (AMD EPYC).", "Together these used 2.4 vCPU-hours."]}}